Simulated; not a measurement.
{"formula": "RbLiPdF6", "space_group": "P312", "property": "refractive index and optical absorption", "method": {"name": "r²SCAN by independent particles, moved to HSE06's gap, without excitons, local fields, phonons or spin–orbit coupling", "program": "dft", "known_error": "In our tests on 54 crystals with direct gaps over 1.2 eV, it missed the refractive index measured below the gap by 3% on average, while Abbe numbers were about a quarter too high, and absorption near the edge was often only half the measured."}, "notes": ["If this gap lies between the filled and the empty d levels of Pd, excitations within that shell can absorb light far below it.", "The onsets share the error of HSE06's gap. We have no test on such crystals, and in our tests on nine compounds of Pd, Pt or Ir without moments, none an oxide, fluoride or chloride, HSE06 missed the measured gap by 0.3 eV on average, either way.", "Coordinates of k are in the reciprocal axes of the conventional cell.", "The remaining notes are on the crystal's structure and ground state.", "In our tests on compounds of Rh, Ir, Pd, Pt or Au with oxygen or a halogen, the gap in r²SCAN was typically 30 to 50% narrower than HSE06's, which may itself be too wide."], "caution": "Some of these results are doubtful; see the notes after them.", "structure": {"cell": {"a": 5.202, "c": 6.21}, "sites": [["Rb", "1a", 0, 0, 0], ["Li", "1d", "1/3", "2/3", 0.5], ["Pd", "1f", "2/3", "1/3", 0.5], ["F", "6l", 0.3729, 0.0182, 0.6737]], "relaxed_in": "r²SCAN", "starting_structure": "a calculated one from the Alexandria database"}, "values": {"refractive_index_at_long_wavelengths": 1.56, "electronic_permittivity": 2.43, "refractive_index_at_589_nm": 1.58, "refractive_index_at_589_nm_by_polarisation": {"across c": 1.59, "along c": 1.57}, "birefringence_at_long_wavelengths": 0.02, "birefringence_at_589_nm": 0.023, "abbe_number": 32, "onset_of_direct_absorption_at_1_per_μm_eV": 4.64, "onset_above_band_gap_eV": 0.04, "onset_of_direct_absorption_at_10_per_μm_eV": 4.75, "direct_absorption_at_589_nm_per_μm": 0, "efficiency_of_an_ideal_solar_cell_0.5_μm_thick_by_direct_absorption_percent": 0.0}, "ground_state": {"method": "r²SCAN", "program": "dft", "energy_above_hull_meV_per_atom": 23, "magnetic_order": "none"}, "notes_on_the_results": {"notes": ["Every transition is moved up by 1.80 eV, which makes the least direct gap 4.64 eV, as in HSE06. The band gap in HSE06 is 4.61 eV, and without phonons nothing is absorbed between the two.", "The transition across r²SCAN's least direct gap, at a point near k = (0.56, −0.28, 0.13), is forbidden or nearly so: its Kane energy 2|p|²/m is under 0.01 eV. The first transition at that point whose mean Kane energy is 1 eV or more lies 2.85 eV higher.", "Up to 12 eV, the mean ε₂, smoothed by 0.1 eV, has peaks of 0.52 at 4.8 eV, 5.0 at 6.6 eV, 11 at 7.7 eV and 0.20 at 9.2 eV.", "Spin–orbit coupling, which is left out, narrows the band gap by 0.06 eV, and may move the onsets by as much."]}, "run_times": {"this_property": ["HSE06 single point with band energies (9 atoms, 81 k-points, bands at 5 k-points): 19 s on 16 vCPUs (Intel Xeon).", "r²SCAN single point with independent-particle optics (9 atoms, 150 k-points, 75-point k-mesh for the optics, 72 bands, k·p interpolation between the k-points): 11 s on 4 vCPUs (AMD EPYC).", "r²SCAN single point with independent-particle optics (9 atoms, 150 k-points, 1 k-point for the optics, 21 empty bands): 7 s on 4 vCPUs (AMD EPYC).", "Together these used 6.3 vCPU-minutes."]}}